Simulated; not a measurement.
{"formula": "LiRuSn4", "space_group": "I4/mcm", "property": "a calculation that gave no result", "of": {"calculation": "the Boltzmann equation for a metal", "settings": {"spin-orbit": true, "functional": "PBEsol"}}, "method": {"name": "An attempt at harmonic phonons and their coupling to the electrons by linear response in PBEsol, with spin–orbit coupling, and then at the Boltzmann equation", "program": "dft"}, "structure": {"cell": {"a": 6.672, "c": 11.15}, "sites": [["Li", "4c", 0, 0, 0], ["Ru", "4a", 0, 0, 0.25], ["Sn", "16l", 0.1594, 0.6594, 0.138]], "relaxed_in": "r²SCAN", "starting_structure": "a measured one from the Crystallography Open Database"}, "ground_state": {"method": "r²SCAN", "program": "dft", "energy_above_hull_meV_per_atom": 0, "magnetic_order": "none"}, "notes_on_the_results": {"notes": ["No value is given. The calculation needed more memory than a run is given here. For the linear response, the crystal was first relaxed again in PBEsol, where its volume is 2.1% smaller. The second relaxation has no spin–orbit coupling."]}, "run_times": {"this_calculation": ["PBEsol single point, 2 runs (12 atoms): 5 s (36 k-points) and 17 s (432 k-points) on 4 vCPUs (Intel Xeon).", "PBEsol relaxation (12 atoms, 144 k-points, 5 steps): 13 s on 4 vCPUs (Intel Xeon).", "PBEsol+SOC DFPT electron–phonon coupling with its ground state, Boltzmann resistivity and Eliashberg equations, out of memory (12 atoms, 243 k-points, 9-point q-mesh): 40 min on 60 vCPUs (Intel Xeon).", "PBEsol+SOC DFPT electron–phonon coupling with its ground state, Boltzmann resistivity and Eliashberg equations, out of memory (12 atoms, 243 k-points, 9-point q-mesh): 7.8 h on 60 vCPUs (Intel Xeon).", "Together these used 505 vCPU-hours."]}}